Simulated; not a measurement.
{"material": "amorphous SiO₂/largely crystalline HfO₂ with an oxide layer of 75% Lu and 25% Be", "family": "dipole layers between amorphous silica and largely crystalline hafnia", "design": {"dopant": "Lu", "codopant": "Be", "share": 25}, "added_cations_1e14_per_cm2": {"Be": 1.81, "Lu": 5.44}, "method": "Learned potentials made this structure. NEP89 quenched the two films, and PET-MAD relaxed them, and then, with every mass set to 25 u, melted the middle of the stack at 5000 K, held it at 3200 K for 4.5 ps, cooled it to 1400 K in 9 ps and then to 100 K, and relaxed it. r²SCAN at 500 eV (PAW, Γ point, dipole correction) then relaxed it for up to 12 steps, towards 0.12 eV/Å. Atoms tagged 0 stayed where the potentials put them, and those tagged 2 moved as one body. The undoped stacks' and crystalline oxides' values were calculated beforehand in the DFT code, with the same PAW files. A threshold shift is the vacuum step of a blank, which is the same stack with a layer of HfO₂, less this stack's.", "check_against_measurements": "This method missed its check: for six elements, differences between mean shifts were 0.32 V off, where 0.25 was allowed and predicting no change gives 0.44. That supports a large change's direction, and not its size. The other quantities are unchecked. No measured shift was compared for Be. No measured shift was compared for Lu.", "limits": "There is no silicon channel, gate metal or fixed charge, and the layer was put at the interface by hand. The potentials have no explicit long-range electrostatics. PET-MAD's energies favour large dipoles more than r²SCAN's do, so it probably exaggerates differences between layers. The slab's free faces can set its gap. The melt's height is fixed by an assumed volume for each oxide, which the added thickness mostly repeats.", "note": "This is one small glass. Its step scatters from glass to glass by 0.6 to 1.2 V, depending on the layer, so only the mean of many is a prediction. A state's shares are as the DFT code divides it among the atoms, and another division would give other shares.", "zero_of_the_shifts": "The blank only adds HfO₂ to HfO₂, which should shift nothing, yet its vacuum step lies 0.26 ± 0.05 V from that of the stack with no layer, for an unknown cause. So the zero of these shifts is unsure by about that much, and those from the blank were mostly more negative than the measured ones. This layer's mean shift is negative from the blank and positive from the stack with no layer, so the calculation doesn't show which way it moves a threshold.", "threshold_shift_of_all_cells_V": {"mean": -0.246, "standard_error": 0.077, "cells": 128, "mean_from_the_stack_with_no_layer": 0.019}, "r2SCAN": {"vacuum_step_hafnia_less_silica_eV": -1.198, "slab_gap_eV": 4.254, "highest_filled_state_shares": {"O": 0.92, "Si": 0.02, "Hf": 0.01, "Lu": 0.04, "Be": 0.01}, "lowest_empty_state_shares": {"O": 0.43, "Si": 0.01, "Hf": 0.52, "Lu": 0.03, "Be": 0.01}, "threshold_shift_V": 0.182, "largest_force_left_eV_per_angstrom": 0.116, "dopants": {"Be": {"effective_coordination_number": 3.19, "oxygen_bond_angstrom": 1.585, "share_of_its_oxygens_on_Si": 0.43, "share_of_its_oxygens_on_Hf": 0.86}, "Lu": {"effective_coordination_number": 5.68, "oxygen_bond_angstrom": 2.214, "share_of_its_oxygens_on_Si": 0.58, "share_of_its_oxygens_on_Hf": 0.5}}, "Si_O_Si_bridges": 37, "oxygens_on_one_Si": 22, "O_O_bonds": 0}, "structure_from_the_learned_potentials": {"cell_angstrom": [10.5, 10.5, 29.0], "elements": "O Si O O O Si Si Si Si O O Si O O O O Si O O O O O O Si O Si O O O O O Si O O O O Si O O Si O O Si O Si Si O O O Si Si Si Si O Si Si O Si O O O Si Si O O O O O O O O O O Hf O O O Hf Hf Hf O O O Hf O O O O Hf Hf Hf Hf O Hf Hf O O O O O Hf Hf O O O Hf Hf Hf O O O O O O O Hf O O O O O O O Hf O O Hf Hf Hf O O Hf O O O O Hf O O O O O O Hf Lu Lu O O O Lu O O Be Lu Lu O O O O O Lu Be O", "tags": "1001110111111100000110001101011101111010101110000101000111010000011100012222111221212111111121221122212122212222111211122112121221112211221122121111111111111111111", "positions_angstrom": [[4.136, 3.029, 17.778], [4.524, 10.298, 5.976], [1.972, 4.996, 6.522], [3.767, 0.895, 12.501], [3.69, 0.248, 9.999], [10.348, 1.984, 15.979], [3.104, 3.962, 7.093], [0.756, 7.11, 14.486], [7.208, 9.356, 16.271], [9.826, 6.648, 10.618], [9.202, 4.203, 12.608], [0.818, 6.233, 10.115], [8.93, 2.798, 16.147], [7.564, 3.122, 10.786], [4.598, 0.019, 7.614], [3.506, 0.895, 5.313], [0.924, 6.164, 6.988], [7.426, 4.479, 6.37], [9.435, 8.549, 8.686], [7.64, 7.974, 10.612], [2.886, 2.638, 10.563], [1.912, 10.171, 6.918], [0.801, 6.593, 8.557], [9.848, 1.529, 6.321], [2.08, 7.023, 13.611], [7.066, 6.806, 11.597], [3.828, 8.836, 5.752], [9.294, 1.553, 11.965], [4.62, 3.964, 6.426], [9.048, 1.537, 19.455], [3.834, 5.142, 11.008], [9.197, 8.097, 10.272], [3.237, 8.404, 8.271], [7.428, 2.616, 13.55], [3.896, 1.349, 15.151], [1.757, 7.36, 10.758], [2.827, 1.117, 11.115], [7.57, 10.186, 7.57], [8.053, 6.573, 12.849], [2.565, 8.672, 6.797], [9.75, 9.267, 11.329], [9.697, 3.078, 6.727], [8.326, 2.846, 12.257], [6.673, 0.256, 15.74], [3.588, 0.216, 14.066], [2.15, 1.126, 6.196], [9.974, 0.565, 7.634], [9.91, 5.659, 6.604], [6.497, 2.114, 6.957], [2.881, 4.208, 10.154], [7.138, 0.727, 6.386], [8.718, 0.148, 11.416], [8.919, 4.444, 7.076], [8.658, 4.427, 8.694], [4.135, 9.626, 8.899], [7.327, 4.293, 9.68], [5.196, 8.791, 9.761], [8.836, 5.393, 13.652], [6.092, 4.233, 8.572], [10.314, 0.922, 14.758], [2.488, 2.455, 7.092], [8.942, 10.105, 8.452], [6.124, 3.7, 7.028], [1.508, 7.546, 6.314], [8.492, 1.073, 5.541], [6.91, 5.567, 10.586], [8.535, 0.326, 9.811], [1.31, 4.715, 10.326], [3.309, 4.565, 8.558], [6.03, 0.002, 5.44], [0.724, 1.404, 5.464], [6.377, 7.962, 16.191], [3.604, 2.799, 21.869], [5.354, 3.916, 22.15], [0.107, 5.326, 21.668], [5.347, 5.287, 23.619], [10.224, 6.71, 18.434], [5.319, 1.588, 16.463], [6.833, 5.52, 19.566], [7.106, 1.333, 23.26], [7.104, 0.076, 21.678], [4.652, 0.394, 17.931], [1.853, 0.037, 23.632], [6.156, 5.348, 16.116], [7.101, 8.05, 21.86], [3.395, 8.51, 18.227], [1.714, 9.494, 20.048], [9.077, 9.451, 19.874], [1.703, 7.464, 18.004], [3.487, 10.29, 19.426], [0.328, 5.198, 19.611], [2.103, 3.229, 17.849], [3.592, 5.327, 21.668], [8.612, 3.136, 18.209], [8.857, 3.915, 22.153], [8.85, 5.289, 23.62], [2.047, 4.032, 19.992], [5.274, 4.042, 19.968], [8.859, 0.037, 23.63], [5.354, 0.038, 23.633], [5.351, 9.168, 22.16], [3.66, 5.542, 19.55], [3.601, 0.075, 21.676], [0.448, 9.172, 17.836], [0.106, 2.8, 21.871], [3.597, 6.578, 23.254], [1.854, 3.917, 22.156], [0.256, 0.323, 19.296], [0.106, 0.077, 21.672], [0.1, 8.051, 21.864], [5.358, 2.48, 23.679], [1.846, 7.73, 23.683], [6.618, 2.231, 18.464], [5.189, 6.736, 20.111], [2.038, 1.356, 18.946], [3.605, 1.33, 23.26], [1.937, 6.658, 19.876], [7.549, 7.239, 18.997], [7.348, 10.284, 12.122], [1.857, 2.479, 23.687], [5.352, 7.727, 23.682], [8.79, 4.419, 19.997], [4.829, 5.886, 14.898], [7.099, 6.58, 23.249], [7.515, 4.756, 17.804], [7.097, 5.326, 21.664], [0.299, 9.725, 15.641], [8.852, 9.168, 22.156], [0.106, 1.328, 23.26], [6.203, 3.327, 15.854], [3.49, 8.609, 11.988], [9.009, 8.323, 18.249], [7.108, 2.801, 21.866], [8.847, 7.73, 23.68], [7.843, 4.935, 14.854], [1.24, 2.814, 16.103], [1.85, 9.168, 22.157], [3.599, 8.05, 21.869], [0.083, 3.681, 18.301], [5.338, 9.555, 20.047], [1.851, 5.288, 23.63], [8.855, 2.48, 23.686], [8.846, 9.015, 16.176], [0.1, 6.582, 23.253], [7.154, 0.427, 19.558], [3.904, 7.16, 10.53], [5.186, 5.855, 17.881], [2.322, 5.362, 17.8], [5.628, 7.354, 12.116], [5.379, 9.758, 11.818], [1.155, 7.555, 16.009], [2.158, 9.973, 14.369], [7.556, 3.268, 14.939], [1.397, 8.99, 12.291], [5.528, 8.064, 18.36], [10.397, 0.89, 17.227], [10.215, 5.905, 14.33], [10.5, 8.511, 14.008], [1.454, 0.403, 11.377], [7.242, 9.558, 17.943], [4.153, 7.507, 13.844], [5.322, 3.068, 18.761], [4.763, 9.583, 14.003]]}, "structure_after_r2SCAN": {"cell_angstrom": [10.5, 10.5, 29.0], "elements": "O Si O O O Si Si Si Si O O Si O O O O Si O O O O O O Si O Si O O O O O Si O O O O Si O O Si O O Si O Si Si O O O Si Si Si Si O Si Si O Si O O O Si Si O O O O O O O O O O Hf O O O Hf Hf Hf O O O Hf O O O O Hf Hf Hf Hf O Hf Hf O O O O O Hf Hf O O O Hf Hf Hf O O O O O O O Hf O O O O O O O Hf O O Hf Hf Hf O O Hf O O O O Hf O O O O O O Hf Lu Lu O O O Lu O O Be Lu Lu O O O O O Lu Be O", "tags": "1001110111111100000110001101011101111010101110000101000111010000011100012222111221212111111121221122212122212222111211122112121221112211221122121111111111111111111", "positions_angstrom": [[4.289, 3.033, 17.673], [4.524, 10.298, 5.976], [1.972, 4.996, 6.522], [3.845, 0.904, 12.463], [3.697, 0.251, 9.978], [10.465, 1.938, 15.838], [3.104, 3.962, 7.093], [0.882, 7.053, 14.394], [7.354, 9.332, 16.131], [9.889, 6.662, 10.64], [9.264, 4.202, 12.49], [0.865, 6.235, 10.11], [9.057, 2.77, 16.017], [7.566, 3.093, 10.744], [4.598, 0.019, 7.614], [3.506, 0.895, 5.313], [0.924, 6.164, 6.988], [7.426, 4.479, 6.37], [9.435, 8.549, 8.686], [7.688, 7.968, 10.604], [2.934, 2.641, 10.554], [1.912, 10.171, 6.918], [0.801, 6.593, 8.557], [9.848, 1.529, 6.321], [2.203, 6.972, 13.518], [7.128, 6.798, 11.584], [3.828, 8.836, 5.752], [9.372, 1.563, 11.893], [4.62, 3.964, 6.426], [9.209, 1.525, 19.338], [3.896, 5.128, 10.996], [9.244, 8.098, 10.267], [3.237, 8.404, 8.271], [7.52, 2.605, 13.488], [3.997, 1.364, 15.096], [1.834, 7.353, 10.714], [2.869, 1.129, 11.108], [7.57, 10.186, 7.57], [8.139, 6.575, 12.817], [2.565, 8.672, 6.797], [9.821, 9.272, 11.3], [9.697, 3.078, 6.727], [8.385, 2.839, 12.18], [6.834, 0.248, 15.618], [3.688, 0.225, 14.019], [2.15, 1.126, 6.196], [9.974, 0.565, 7.634], [9.91, 5.659, 6.604], [6.497, 2.114, 6.957], [2.915, 4.21, 10.157], [7.138, 0.727, 6.386], [8.782, 0.141, 11.411], [8.919, 4.444, 7.076], [8.658, 4.427, 8.694], [4.135, 9.626, 8.899], [7.332, 4.285, 9.666], [5.239, 8.808, 9.722], [8.942, 5.374, 13.564], [6.092, 4.233, 8.572], [10.422, 0.861, 14.632], [2.488, 2.455, 7.092], [8.942, 10.105, 8.452], [6.124, 3.7, 7.028], [1.508, 7.546, 6.314], [8.492, 1.073, 5.541], [6.947, 5.558, 10.582], [8.529, 0.312, 9.815], [1.349, 4.718, 10.339], [3.309, 4.565, 8.558], [6.03, 0.002, 5.44], [0.724, 1.404, 5.464], [6.506, 7.943, 16.058], [3.775, 2.782, 21.728], [5.526, 3.898, 22.01], [0.279, 5.309, 21.528], [5.519, 5.269, 23.478], [10.392, 6.708, 18.341], [5.485, 1.572, 16.344], [7.003, 5.504, 19.441], [7.278, 1.316, 23.119], [7.276, 0.059, 21.537], [4.802, 0.391, 17.811], [2.024, 0.019, 23.491], [6.28, 5.325, 16.004], [7.273, 8.033, 21.72], [3.554, 8.505, 18.09], [1.869, 9.476, 19.909], [9.23, 9.426, 19.731], [1.863, 7.442, 17.896], [3.645, 10.268, 19.284], [0.497, 5.171, 19.473], [2.249, 3.194, 17.687], [3.764, 5.309, 21.528], [8.777, 3.11, 18.08], [9.029, 3.897, 22.012], [9.022, 5.272, 23.48], [2.212, 3.997, 19.846], [5.455, 4.01, 19.837], [9.031, 0.02, 23.489], [5.526, 0.02, 23.492], [5.523, 9.15, 22.02], [3.835, 5.488, 19.401], [3.772, 0.058, 21.536], [0.605, 9.154, 17.699], [0.278, 2.782, 21.73], [3.769, 6.56, 23.113], [2.026, 3.9, 22.016], [0.408, 0.303, 19.166], [0.277, 0.06, 21.532], [0.272, 8.034, 21.723], [5.529, 2.462, 23.539], [2.018, 7.713, 23.543], [6.768, 2.195, 18.328], [5.353, 6.708, 19.985], [2.174, 1.323, 18.773], [3.777, 1.313, 23.119], [2.118, 6.622, 19.746], [7.708, 7.212, 18.844], [7.442, 10.264, 12.162], [2.028, 2.462, 23.546], [5.524, 7.71, 23.541], [8.959, 4.403, 19.858], [4.94, 5.847, 14.797], [7.271, 6.563, 23.108], [7.654, 4.711, 17.685], [7.268, 5.308, 21.524], [0.431, 9.69, 15.543], [9.024, 9.15, 22.016], [0.278, 1.311, 23.12], [6.323, 3.318, 15.752], [3.585, 8.62, 11.942], [9.162, 8.298, 18.108], [7.28, 2.783, 21.725], [9.019, 7.712, 23.54], [7.979, 4.911, 14.782], [1.362, 2.757, 15.961], [2.022, 9.15, 22.016], [3.771, 8.033, 21.729], [0.242, 3.662, 18.16], [5.501, 9.537, 19.905], [2.022, 5.27, 23.49], [9.027, 2.463, 23.546], [8.982, 8.966, 16.042], [0.272, 6.564, 23.113], [7.316, 0.402, 19.421], [3.977, 7.138, 10.499], [5.333, 5.838, 17.764], [2.468, 5.344, 17.666], [5.699, 7.348, 12.101], [5.461, 9.775, 11.767], [1.293, 7.487, 15.912], [2.283, 9.944, 14.326], [7.683, 3.26, 14.865], [1.49, 8.968, 12.227], [5.679, 8.044, 18.231], [10.498, 0.86, 17.099], [10.344, 5.845, 14.221], [10.626, 8.45, 13.922], [1.506, 0.413, 11.393], [7.388, 9.531, 17.797], [4.248, 7.514, 13.817], [5.49, 3.042, 18.629], [4.876, 9.609, 13.956]]}, "run_times": ["melt and quench of 2 cells with the learned potential PET-MAD, 64 runs (163 atoms): 2,660 to 5,688 s each on 4 vCPUs (AMD EPYC, Intel Xeon).", "r²SCAN relaxation, 128 runs (163 atoms): 134 to 571 s each on 16 vCPUs (AMD EPYC, Intel Xeon).", "HSE06 single point, 4 runs (163 atoms): 427 to 854 s each on 16 vCPUs (AMD EPYC, Intel Xeon)."]}